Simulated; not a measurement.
{"property": "formation energy and charge levels of a defect in a 2D semiconductor or insulator", "host": "monolayer SnSe (puckered)", "formula": "SnSe", "defect": "C on a site of Se", "symbol": "C_Se", "series": ["Atoms on a site of Se, in monolayer SnSe, with what is put in changing", "Monolayers with C on the site of an anion, with the host changing"], "method": "Plane-wave PAW DFT in our DFT code, on a free-standing monolayer that repeats only in its plane, with no symmetry and no vibrations. r²SCAN+rVV10 made 113 rough relaxations in a cell of 48 sites at one k-point, from different sites, remade bonds, random moves and net spins, and from the lowest neutral shapes among 120 relaxations in the learned potential PET-MAD and in another. r²SCAN+rVV10 relaxed the lowest few at each charge in the main cell of 100 sites at Γ, and HSE06, which has no dispersion here, relaxed the lowest few of those, and each charge's shape at the next. r²SCAN+rVV10 also tried HSE06's lowest. rev-vdW-DF2 relaxed only r²SCAN+rVV10's lowest, or failing that HSE06's. Each of these three functionals has its own lattice, which is held. Forces were brought under 0.025 eV/Å. The charges from −2 to +2 were tried. The screened hybrid is a single point on HSE06's structure. It is r²SCAN with a share of exact exchange that follows the sheet's calculated screening, from 7% at short range to 100% at long range. Spin–orbit coupling is only in the values that name it, which are single points with any moment along the normal. Each listed charge's lowest state in the main cell was tested by our DFT code's search for lower electronic states. A charged cell is corrected to a lone defect by our own form of the dielectric-slab correction (after Komsa and others, Phys. Rev. X 4, 031044), with r²SCAN+rVV10's static polarisabilities and the far atoms' potentials.", "lab_check_and_known_error": "This kind missed its lab check for levels, sites and ionisation energies, and passed it for the type of doping. The levels were measured by tunnelling in Mo and W dichalcogenides on substrates, while these sheets are free, and are themselves uncertain by 0.1 to 0.35 eV. With spin–orbit shifts added, HSE06's one-electron levels missed 21 measured depths by 0.30 eV on average (14% of the gap, against a mark of 10%), mostly by being shallower, and ordered 87% of clearly different pairs rightly. Its charge transition levels missed 12 by 0.29 eV (15%), the screened hybrid's by 0.27 (14%), and both ordered only 55% rightly. HSE06 had the measured type of doping in 24 of 26 cases, and the site, shape or spin in 10 of 14, some of them measured on thicker crystals, and two hosts' ionisation energies missed by 3% on average. Before doubtful measurements were set aside those were 25 of 29, 10 of 15 and, for three hosts, 6%. No formation energy was checked against a measurement. In r²SCAN+rVV10, and mostly in Mo and W dichalcogenides, a cell about twice as large moved formation energies and levels by 0.02 eV on average (under 1% of the mean energy or gap), though a shallow carrier's can move by 0.2. In that functional VASP repeated 49 formation energies to 0.02 eV on average (0.7% of their mean size), and 99 levels to under 0.01 eV (0.3% of the gap). In 59 cases from across this kind, a search with three times the starts found an HSE06 state that was over 0.1 eV lower (4% of a typical gap) at 10 of 195 charges, by up to 0.85 eV, though at none in a Mo or W dichalcogenide.", "definitions": "A defect counts as named while its guests stay near their sites and no other atom leaves its own by most of a bond. Other defects of the same atoms, such as swaps, weren't searched in full. Charge transition levels are thermodynamic, between the lowest shapes and spins found at each charge, and include the weakly screened energy of charging a sheet in vacuum. Of the band gaps, only the screened hybrid's and G₀W₀'s have that energy too, so a level just beyond another method's edge (a negative depth) can be inside a free sheet's gap. The screened hybrid's depths can be a few tenths of an eV too large, as its gap is mostly wider than G₀W₀'s and lacks spin–orbit coupling. A substrate or a dielectric would narrow the gap, and make donors and acceptors shallower. A carrier spreads over the cell if its mean weight on the outer half of the atoms is over 60% of that on all. A charge that is only such a carrier isn't counted, and a method that doesn't hold a charge has no value for its levels. A defect that is positive at mid-gap acts as a donor, and one that is negative as an acceptor, while a neutral one may still be a deep trap. There two charges are given where a level lies within 0.1 eV, and a neutral defect's spread carrier counts as given up. The screening length is 2π times the in-plane polarisability. One-electron levels are Kohn–Sham eigenvalues above that method's valence band, aligned by the far atoms with no charge correction. They're among the ten bands on either side of the last filled one, less those that spread over the cell. Without spin or spin–orbit coupling each holds two electrons. HSE06's solid reservoirs have r²SCAN+rVV10's cells, which are scaled to its own minimum unless they hold layers, chains or molecules. In a limit that is rich in one of the host's elements, the monolayer sets the other's, and no further compound is considered. A method in which the monolayer is unstable against its elements has no such limits. Heights count from the bent sheet, and nearest atoms are in Å from the defect's middle, with z along the normal. Moments are Hirshfeld's. A small v is a vacancy.", "notes": ["C_Se(+2) fits the model of its charge poorly, so its correction is less sure.", "C_Se(0) ended with another shape in rev-vdW-DF2 than it started with.", "C_Se(-2) fits the model of its charge poorly, so its correction is less sure.", "In HSE06 the charge +2 is stable over less than 0.15 eV, which is within the method's error."], "host_values": {"lattice_constants_Å": {"HSE06": [4.196, 4.51], "r²SCAN+rVV10": [4.168, 4.492], "rev-vdW-DF2": [4.267, 4.393]}, "bonds_in_HSE06_Å": {"Sn–Se": [2.69, 2.82]}, "band_gap_eV": {"HSE06": 1.6, "screened hybrid": 2.19, "r²SCAN+rVV10": 1.39, "rev-vdW-DF2": 1.01, "r²SCAN+rVV10 with spin–orbit coupling": 1.3, "G₀W₀ from r²SCAN, on HSE06's structure": 2.22}, "valence_band_from_the_vacuum_eV": {"HSE06": -4.77, "screened hybrid": -5.08, "r²SCAN+rVV10": -4.65, "rev-vdW-DF2": -4.53, "r²SCAN+rVV10 with spin–orbit coupling": -4.64}, "static_screening_length_in_r²SCAN+rVV10_Å": 116.7, "carriers_trapped_by_the_perfect_sheet": {"about": "In the same cells and methods, the sheet with no defect was searched for a pair of holes or of electrons that traps itself, from joined atoms and broken bonds, and in HSE06 for a single carrier, from a few distortions. A positive depth means that they are lower trapped than in the band, and a negative one that the state is metastable. No barrier to trapping was calculated, and none of this was checked against a measurement.", "states": [{"carriers": "two electrons", "structure_in_HSE06": "Of the host's atoms, these have drawn together: Se–Sn from 3.37 to 2.87 Å, Se–Sn from 3.37 to 2.95 Å and Sn–Sn from 4.20 to 3.13 Å. Of the host's atoms, these have drawn apart: Se–Sn from 2.82 to 3.43 Å (×2). The sheet bends by 0.4 Å across the cell.", "transition": "(0/-2)", "below_the_conduction_band_eV": {"HSE06": -0.22, "screened hybrid": 0.1, "r²SCAN+rVV10": -0.31}}]}, "formation_energy_eV_per_formula_unit": {"HSE06": -0.79, "r²SCAN+rVV10": -0.65, "rev-vdW-DF2": -0.69}}, "formation_energy_when_neutral_eV": {"from graphite and solid Se (P3_121)": {"HSE06": 4.68, "r²SCAN+rVV10": 4.6, "rev-vdW-DF2": 4.47}, "on the two limits": "They are lower bounds, since a guest's own compounds with the host's elements may form first, which can raise them by several eV.", "Sn-rich, with C from graphite": {"HSE06": 3.89, "r²SCAN+rVV10": 3.95, "rev-vdW-DF2": 3.79}, "Se-rich, with C from graphite": {"HSE06": 4.68, "r²SCAN+rVV10": 4.6, "rev-vdW-DF2": 4.47}}, "charge_with_the_Fermi_level_at_mid_gap": {"HSE06": "0", "screened hybrid": "0 or -1", "r²SCAN+rVV10": "-1", "rev-vdW-DF2": "0 or -1"}, "charges_stable_within_the_gap": {"HSE06": [2, 0, -2], "screened hybrid": [2, 0, -1, -2]}, "charge_transition_levels": [{"transition": "(+2/+1)", "caution": "Some of these results are doubtful; see the notes after them.", "from_the_vacuum_eV": {"HSE06": -4.53, "screened hybrid": -4.73, "r²SCAN+rVV10": -4.83, "r²SCAN+rVV10 with spin–orbit coupling": -4.84}, "above_the_valence_band_eV": {"HSE06": 0.24, "screened hybrid": 0.36, "r²SCAN+rVV10": -0.17, "r²SCAN+rVV10 with spin–orbit coupling": -0.19}, "below_the_conduction_band_eV": {"HSE06": 1.36, "screened hybrid": 1.84, "r²SCAN+rVV10": 1.56, "r²SCAN+rVV10 with spin–orbit coupling": 1.49}, "notes_on_the_results": {"caution": ["The defect overlaps its images, so this value depends on the cell's size. In r²SCAN+rVV10 it moves by +0.13 eV from Γ to the zone's boundary. In HSE06 the charge +1 is never the lowest (negative U)."]}}, {"transition": "(+1/0)", "caution": "Some of these results are doubtful; see the notes after them.", "from_the_vacuum_eV": {"HSE06": -4.89, "screened hybrid": -4.94, "r²SCAN+rVV10": -4.8, "r²SCAN+rVV10 with spin–orbit coupling": -4.81}, "above_the_valence_band_eV": {"HSE06": -0.11, "screened hybrid": 0.14, "r²SCAN+rVV10": -0.15, "r²SCAN+rVV10 with spin–orbit coupling": -0.17}, "below_the_conduction_band_eV": {"HSE06": 1.71, "screened hybrid": 2.05, "r²SCAN+rVV10": 1.53, "r²SCAN+rVV10 with spin–orbit coupling": 1.47}, "notes_on_the_results": {"caution": ["The defect overlaps its images, so this value depends on the cell's size. In r²SCAN+rVV10 it moves by -0.15 eV from Γ to the zone's boundary. In HSE06 the charge +1 is never the lowest (negative U)."]}}, {"transition": "(0/-1)", "from_the_vacuum_eV": {"HSE06": -3.84, "screened hybrid": -4.0, "r²SCAN+rVV10": -4.08, "rev-vdW-DF2": -4.07, "r²SCAN+rVV10 with spin–orbit coupling": -4.07}, "above_the_valence_band_eV": {"HSE06": 0.94, "screened hybrid": 1.08, "r²SCAN+rVV10": 0.58, "rev-vdW-DF2": 0.46, "r²SCAN+rVV10 with spin–orbit coupling": 0.57}, "below_the_conduction_band_eV": {"HSE06": 0.67, "screened hybrid": 1.11, "r²SCAN+rVV10": 0.81, "rev-vdW-DF2": 0.55, "r²SCAN+rVV10 with spin–orbit coupling": 0.73}, "notes_on_the_results": {"caution": ["In HSE06 the charge -1 is never the lowest (negative U)."]}}, {"transition": "(-1/-2)", "from_the_vacuum_eV": {"HSE06": -3.84, "screened hybrid": -3.84, "r²SCAN+rVV10": -3.78, "rev-vdW-DF2": -3.89, "r²SCAN+rVV10 with spin–orbit coupling": -3.79}, "above_the_valence_band_eV": {"HSE06": 0.93, "screened hybrid": 1.24, "r²SCAN+rVV10": 0.87, "rev-vdW-DF2": 0.65, "r²SCAN+rVV10 with spin–orbit coupling": 0.85}, "below_the_conduction_band_eV": {"HSE06": 0.67, "screened hybrid": 0.95, "r²SCAN+rVV10": 0.52, "rev-vdW-DF2": 0.37, "r²SCAN+rVV10 with spin–orbit coupling": 0.45}, "notes_on_the_results": {"caution": ["In HSE06 the charge -1 is never the lowest (negative U)."]}}, {"transition": "(+2/0)", "from_the_vacuum_eV": {"HSE06": -4.71, "screened hybrid": -4.83, "r²SCAN+rVV10": -4.81, "rev-vdW-DF2": -4.83, "r²SCAN+rVV10 with spin–orbit coupling": -4.83}, "above_the_valence_band_eV": {"HSE06": 0.06, "screened hybrid": 0.25, "r²SCAN+rVV10": -0.16, "rev-vdW-DF2": -0.29, "r²SCAN+rVV10 with spin–orbit coupling": -0.18}, "below_the_conduction_band_eV": {"HSE06": 1.54, "screened hybrid": 1.94, "r²SCAN+rVV10": 1.55, "rev-vdW-DF2": 1.3, "r²SCAN+rVV10 with spin–orbit coupling": 1.48}}, {"transition": "(0/-2)", "from_the_vacuum_eV": {"HSE06": -3.84, "screened hybrid": -3.92, "r²SCAN+rVV10": -3.93, "rev-vdW-DF2": -3.98, "r²SCAN+rVV10 with spin–orbit coupling": -3.93}, "above_the_valence_band_eV": {"HSE06": 0.93, "screened hybrid": 1.16, "r²SCAN+rVV10": 0.72, "rev-vdW-DF2": 0.55, "r²SCAN+rVV10 with spin–orbit coupling": 0.71}, "below_the_conduction_band_eV": {"HSE06": 0.67, "screened hybrid": 1.03, "r²SCAN+rVV10": 0.66, "rev-vdW-DF2": 0.46, "r²SCAN+rVV10 with spin–orbit coupling": 0.59}}], "agreement_of_the_methods": "HSE06, r²SCAN+rVV10 and rev-vdW-DF2 agree on the sign of the formation energy from the elements, and span 0.21 eV, or 4% of the largest. HSE06, screened hybrid, r²SCAN+rVV10 and rev-vdW-DF2 disagree on its charge at mid-gap, though a level lies close to there. From the vacuum, the 3 functionals' (+2/+1) levels span 0.30 eV, or 19% of HSE06's gap. From the vacuum, the 3 functionals' (+1/0) levels span 0.14 eV, or 9% of HSE06's gap. From the vacuum, the 4 functionals' (0/-1) levels span 0.24 eV, or 15% of HSE06's gap. From the vacuum, the 4 functionals' (-1/-2) levels span 0.11 eV, or 7% of HSE06's gap. From the vacuum, the 4 functionals' (+2/0) levels span 0.12 eV, or 8% of HSE06's gap. From the vacuum, the 4 functionals' (0/-2) levels span 0.14 eV, or 9% of HSE06's gap.", "states": [{"charge": 2, "method": "HSE06", "net_spin_μB": 0, "structure": "One Sn lies 1.15 Å inwards and 1.33 Å sideways from a site of Sn, with 1 C at 2.17 Å and 3 Se at 2.53, 2.56 and 2.59 Å. From it, that site's other neighbours are 1 Se at 4.55 Å. One Se lies 0.05 Å beyond the sheet's outer plane of atoms, bridging two atoms, with 2 Sn at 2.53 and 2.79 Å. One Sn lies 0.67 Å inwards and 1.12 Å sideways from a site of Sn, with 1 C at 2.21 Å, 2 Se at 2.64 and 2.68 Å and 1 Sn at 3.05 Å. One C lies 1.64 Å inwards and 1.00 Å sideways from a site of Se, with 1 Se at 1.97 Å and 3 Sn at 2.17, 2.21 and 2.29 Å. From it, that site's other neighbours are 1 Sn at 4.06 Å. A site of Se is empty, and around it Sn–Sn is 4.55, 4.58 and 5.33 Å, against 4.20 Å in the perfect sheet. Of the host's atoms, these have drawn together: Se–Sn from 3.37 to 2.83 Å, Se–Sn from 3.37 to 2.84 Å, Se–Sn from 3.37 to 2.88 Å and Se–Sn from 3.37 to 2.92 Å. Of the host's atoms, these have drawn apart: Se–Sn from 2.82 to 3.39 Å and Se–Sn from 2.82 to 3.42 Å. The sheet bends by 0.4 Å across the cell.", "Bader_charges_e": ["Sn +1.34", "Se -0.79", "Sn +0.91", "C -1.27"], "one_electron_levels_in_the_gap_eV": {"HSE06": [], "r²SCAN+rVV10 with spin–orbit coupling": []}, "charge_correction_eV": 1.71, "nearest_atoms": ["Sn 0.26 -1.48 -0.02", "Se 2.11 -0.36 1.30", "Sn -2.14 1.39 0.49", "C -1.44 -0.33 -0.71", "Se -2.79 -1.63 -1.33", "Sn -0.53 0.56 -2.60", "Sn 0.52 2.45 1.51", "Sn 3.31 0.02 -1.19", "Se -4.62 0.56 1.08", "Se -0.59 -3.78 0.84", "Se 1.38 -1.69 -2.31", "Se -2.84 2.75 -1.67", "Se 3.51 -4.39 1.29", "Sn -3.01 -2.25 1.33", "Sn 5.85 2.63 1.54", "Se -4.90 4.90 1.12", "Se -0.74 4.98 0.94", "Sn 5.42 -2.45 1.64", "Se 1.00 2.45 -1.16", "Se 5.43 -1.82 -1.00", "Sn -5.07 0.16 -1.58", "Sn -0.75 -4.66 -1.78", "Se 5.53 2.72 -1.12", "Sn -6.91 2.43 1.38", "Sn -0.77 4.61 -1.75"], "next_states_found": [{"higher_by_eV": {"HSE06": 0.16}, "net_spin_μB": 0, "structure": "One C lies 1.93 Å inwards and 1.12 Å sideways from a site of Se, with 2 Se at 1.99 and 2.08 Å and 2 Sn at 2.23 and 2.25 Å. From it, that site's other neighbours are 1 Sn at 4.63 Å. Of the host's atoms, these have drawn together: Se–Sn from 3.37 to 2.82 Å, Se–Sn from 3.37 to 2.85 Å and Se–Sn from 3.37 to 2.97 Å. Of the host's atoms, these have drawn apart: Se–Sn from 2.82 to 3.47 Å."}, {"higher_by_eV": {"HSE06": 0.57}, "net_spin_μB": 0, "structure": "One Sn lies 0.88 Å from the sheet's middle plane, bridging two atoms, with 1 C at 2.32 Å and 2 Se at 2.66 and 2.80 Å. One C lies 1.49 Å inwards and 1.01 Å sideways from a site of Se, with 1 Se at 1.90 Å and 3 Sn at 2.27 (×2) and 2.32 Å. From it, that site's other neighbours are 1 Sn at 4.47 Å. A site of Sn is empty, and around it Se–Se is 4.07 and 4.35 (×2) Å, against 3.95 and 4.20 Å in the perfect sheet. Those two sites are 3.37 Å apart. Of the host's atoms, these have drawn together: Se–Sn from 3.37 to 2.84 Å, Se–Sn from 3.37 to 2.90 Å and Se–Sn from 3.37 to 2.91 Å. The sheet bends by 0.2 Å across the cell."}]}, {"charge": 1, "method": "HSE06", "net_spin_μB": 1, "structure": "One Sn lies 0.88 Å from the sheet's middle plane, bridging two atoms, with 1 C at 2.32 Å and 2 Se at 2.66 and 2.78 Å. One C lies 1.44 Å inwards and 1.02 Å sideways from a site of Se, with 1 Se at 1.93 Å and 3 Sn at 2.26 (×2) and 2.32 Å. From it, that site's other neighbours are 1 Sn at 4.43 Å. A site of Sn is empty, and around it Se–Se is 4.07, 4.30 and 4.34 Å, against 3.95 and 4.20 Å in the perfect sheet. Those two sites are 3.37 Å apart. Of the host's atoms, these have drawn together: Se–Sn from 3.37 to 2.82 Å and Se–Sn from 3.37 to 2.89 Å. Of the host's atoms, these have drawn apart: Se–Sn from 2.82 to 3.31 Å.", "largest_moments_μB": ["C 0.19", "Sn 0.18", "Se 0.10", "Sn 0.06"], "Bader_charges_e": ["Sn +0.92", "C -1.23"], "one_electron_levels_in_the_gap_eV": {"HSE06": ["0.38: down, empty, 45% on Sn, 39% on Se, 16% on C"], "r²SCAN+rVV10 with spin–orbit coupling": ["0.16: empty"]}, "charge_correction_eV": 0.39, "nearest_atoms": ["Sn 0.43 -0.41 0.78", "C -1.37 0.58 -0.28", "Sn -2.12 2.30 0.98", "Se -2.59 -0.70 -1.06", "Sn -0.29 1.19 -2.18", "Se -0.59 -2.97 1.15", "Se 1.58 -0.86 -1.57", "Se 3.69 -3.41 1.24", "Sn 1.71 3.24 1.47", "Sn -2.91 -1.46 1.56", "Se -2.73 3.49 -1.41", "Se 3.69 1.33 1.19", "Se 1.30 3.29 -1.19", "Sn -4.90 1.01 -1.37", "Se -4.70 1.31 1.27", "Sn -0.60 -3.59 -1.49", "Sn 5.67 -1.51 1.46"], "next_states_found": [{"higher_by_eV": {"HSE06": 0.04}, "net_spin_μB": 1, "structure": "One Sn lies 0.45 Å inwards and 1.05 Å sideways from a site of Sn, with 1 C at 2.21 Å and 2 Se at 2.75 and 2.79 Å. One C lies 1.69 Å inwards and 1.08 Å sideways from a site of Se, with 1 Se at 1.92 Å and 2 Sn at 2.21 Å. From it, that site's other neighbours are 1 Sn at 4.57 Å. Those two sites are 2.82 Å apart. Of the host's atoms, these have drawn together: Se–Sn from 3.37 to 2.85 Å and Se–Sn from 3.37 to 2.86 Å. The sheet bends by 0.2 Å across the cell."}, {"higher_by_eV": {"HSE06": 0.39}, "net_spin_μB": 1, "structure": "One Sn lies 0.88 Å outwards and 0.98 Å sideways from a site of Sn, with 1 C at 2.26 Å and 2 Se at 2.78 and 2.85 Å. From it, that site's other neighbours are 2 Se at 3.30 and 4.01 Å. One Sn lies 1.34 Å inwards and 1.16 Å sideways from a site of Sn, with 1 C at 2.15 Å and 3 Se at 2.54 (×2) and 2.59 Å. From it, that site's other neighbours are 1 Se at 4.36 Å. One Se lies 1.38 Å sideways from a site of Se, with 3 Sn at 2.55, 2.82 and 2.95 Å. From it, that site's other neighbours are 1 Sn at 4.57 Å. One Sn lies 0.20 Å inwards and 1.37 Å sideways from a site of Se, with 1 C at 2.25 Å, 1 Se at 2.73 Å and 1 Sn at 3.10 Å. One C lies 0.98 Å inwards and 0.59 Å sideways from a site of Sn, with 1 Se at 1.99 Å and 3 Sn at 2.15 and 2.25 (×2) Å. A site of Sn is empty, and around it Se–Se is 4.01 Å, against 3.95 Å in the perfect sheet. Of the host's atoms, these have drawn together: Se–Sn from 3.37 to 2.83 Å, Se–Sn from 3.37 to 2.90 Å and Se–Sn from 3.37 to 2.97 Å. The sheet bends by 0.3 Å across the cell."}]}, {"charge": 0, "method": "HSE06", "net_spin_μB": 0, "structure": "One Sn lies 0.72 Å from the sheet's middle plane, with 1 C at 2.20 Å, 2 Se at 2.63 and 2.68 Å and 1 Sn at 3.04 Å. One Sn lies 0.54 Å inwards and 1.02 Å sideways from a site of Sn, with 1 C at 2.26 Å and 2 Se at 2.72 and 2.77 Å. One C lies 1.57 Å inwards and 1.15 Å sideways from a site of Se, with 1 Se at 1.97 Å and 3 Sn at 2.20 and 2.25 (×2) Å. From it, that site's other neighbours are 1 Sn at 3.99 Å. A site of Sn is empty, and around it Se–Se is 4.02, 4.27 and 4.40 Å, against 3.95 and 4.20 Å in the perfect sheet. Of the host's atoms, these have drawn together: Se–Sn from 3.37 to 2.78 Å, Se–Sn from 3.37 to 2.95 Å and Se–Sn from 3.37 to 2.97 Å. Of the host's atoms, these have drawn apart: Se–Sn from 2.82 to 3.31 Å and Se–Sn from 2.82 to 3.61 Å. The sheet bends by 0.2 Å across the cell.", "Bader_charges_e": ["Sn +0.87", "Sn +0.88", "C -1.31"], "one_electron_levels_in_the_gap_eV": {"HSE06": [], "r²SCAN+rVV10 with spin–orbit coupling": []}, "nearest_atoms": ["Sn 0.78 -0.79 0.58", "Sn -1.68 1.80 0.75", "C -0.97 0.03 -0.47", "Se -2.24 -1.29 -1.19", "Sn 0.11 0.77 -2.30", "Sn 1.86 1.83 1.68", "Se -0.06 -3.27 1.16", "Se 2.04 -1.33 -1.67", "Se -2.24 3.14 -1.55", "Se -4.27 0.86 1.03", "Se 4.17 -3.85 1.25", "Sn -2.48 -1.84 1.44", "Se 1.67 2.59 -0.90", "Se -0.11 5.25 1.26", "Se -4.30 5.26 1.17", "Se 4.27 0.69 1.13", "Sn -4.45 0.48 -1.61", "Sn -0.11 -4.00 -1.48", "Sn -0.06 4.82 -1.39", "Sn -6.34 2.78 1.33"], "next_states_found": [{"higher_by_eV": {"HSE06": 0.08}, "net_spin_μB": 0, "structure": "One Sn lies 1.01 Å from the sheet's middle plane, with 1 C at 2.27 Å and 2 Se at 2.72 and 2.80 Å. One Sn lies 0.43 Å inwards and 1.03 Å sideways from a site of Sn, with 1 C at 2.24 Å and 2 Se at 2.75 and 2.78 Å. One C lies 1.33 Å inwards and 1.13 Å sideways from a site of Se, with 1 Se at 1.99 Å and 3 Sn at 2.24 and 2.26 (×2) Å. From it, that site's other neighbours are 1 Sn at 4.42 Å. A site of Sn is empty, and around it Se–Se is 4.04, 4.27 and 4.33 Å, against 3.95 and 4.20 Å in the perfect sheet. Of the host's atoms, these have drawn together: Se–Sn from 3.37 to 2.83 Å, Se–Sn from 3.37 to 2.92 Å, Se–Sn from 3.37 to 2.93 Å and Se–Sn from 3.37 to 2.97 Å. Of the host's atoms, these have drawn apart: Se–Sn from 2.82 to 3.40 Å."}, {"higher_by_eV": {"HSE06": 0.68}, "net_spin_μB": 2, "structure": "One C lies 0.45 Å inwards and 0.22 Å sideways from a site of Se, with 4 Sn at 2.19, 2.28 and 2.31 (×2) Å. Around a taken site of Se, Sn–Sn has closed from 4.20 to 3.45 Å and Sn–Sn has closed from 4.20 to 3.63 Å. Of the host's atoms, these have drawn apart: Se–Sn from 2.82 to 3.97 Å."}]}, {"charge": -1, "method": "HSE06", "net_spin_μB": 1, "structure": "One C lies 0.45 Å inwards and 0.22 Å sideways from a site of Se, with 4 Sn at 2.18, 2.27, 2.30 and 2.32 Å. Around a taken site of Se, Sn–Sn has closed from 4.20 to 3.43 Å and Sn–Sn has closed from 4.20 to 3.63 Å. Of the host's atoms, these have drawn apart: Se–Sn from 2.82 to 4.02 Å.", "largest_moments_μB": ["C 0.29", "Sn 0.25", "Se 0.11", "Sn 0.09", "Se 0.06"], "Bader_charges_e": ["C -1.50"], "one_electron_levels_in_the_gap_eV": {"HSE06": ["0.76: down, empty, 44% on Sn, 32% on Se, 24% on C"], "r²SCAN+rVV10 with spin–orbit coupling": ["0.46: empty"]}, "charge_correction_eV": 0.44, "nearest_atoms": ["C 0.00 0.00 0.75", "Sn -1.77 1.22 1.47", "Sn -0.24 -0.43 -1.37", "Sn 1.21 -1.87 1.35", "Sn 1.64 1.57 1.26", "Sn -2.42 -2.66 1.33", "Se 1.87 -2.28 -1.24", "Se -2.23 2.10 -1.08", "Se 1.91 2.22 -1.35", "Se -2.34 -2.26 -1.34", "Se 3.97 -0.12 1.14"], "next_states_found": [{"higher_by_eV": {"HSE06": 0.2}, "net_spin_μB": 1, "structure": "One C lies 0.49 Å inwards and 0.26 Å sideways from a site of Se, with 3 Sn at 2.15 and 2.21 (×2) Å. Around a taken site of Se, Sn–Sn has closed from 4.20 to 3.44 Å."}, {"higher_by_eV": {"HSE06": 0.44}, "net_spin_μB": 1, "structure": "One Sn lies 1.08 Å from the sheet's middle plane, with 1 C at 2.24 Å, 1 Se at 2.71 Å and 1 Sn at 3.08 Å. One C lies 1.40 Å inwards and 1.03 Å sideways from a site of Se, with 1 Se at 1.98 Å and 3 Sn at 2.24 Å. From it, that site's other neighbours are 1 Sn at 3.95 Å. A site of Sn is empty, and around it Se–Se is 4.17, 4.24 and 4.49 Å, against 3.95 and 4.20 Å in the perfect sheet. Those two sites are 3.37 Å apart. Of the host's atoms, these have drawn together: Se–Sn from 3.37 to 2.84 Å. The sheet bends by 0.1 Å across the cell."}]}, {"charge": -2, "method": "HSE06", "net_spin_μB": 0, "structure": "One C lies 0.49 Å inwards and 0.26 Å sideways from a site of Se, with 4 Sn at 2.18, 2.22, 2.25 and 2.30 Å. Around a taken site of Se, Sn–Sn has closed from 4.20 to 3.35 Å and Sn–Sn has closed from 4.20 to 3.61 Å. Of the host's atoms, these have drawn together: Se–Sn from 3.37 to 2.95 Å. Of the host's atoms, these have drawn apart: Se–Sn from 2.82 to 4.06 Å.", "Bader_charges_e": ["C -1.65"], "one_electron_levels_in_the_gap_eV": {"HSE06": ["0.12: filled, 42% on Sn, 37% on Se, 21% on C"], "r²SCAN+rVV10 with spin–orbit coupling": ["0.22 (×2): filled"]}, "charge_correction_eV": 1.78, "nearest_atoms": ["C 0.00 0.00 0.68", "Sn 1.71 1.19 1.44", "Sn 0.21 -0.32 -1.47", "Sn -1.16 -1.78 1.41", "Sn -1.59 1.60 1.12", "Sn 2.44 -2.64 1.36", "Se -1.92 -2.36 -1.20", "Se 2.28 2.16 -1.13", "Se -1.89 2.29 -1.52", "Se 2.40 -2.27 -1.30", "Se -3.94 -0.07 1.13"], "next_states_found": [{"higher_by_eV": {"HSE06": 0.12}, "net_spin_μB": 0, "structure": "One Sn lies 1.15 Å sideways from a site of Sn, with 1 C at 2.23 Å and 2 Se at 2.77 and 2.93 Å. From it, that site's other neighbours are 1 Se at 4.14 Å. One C lies 0.51 Å inwards and 0.86 Å sideways from a site of Se, with 4 Sn at 2.19 (×2) and 2.24 (×2) Å. From it, that site's other neighbours are 1 Sn at 3.91 Å. Around a taken site of Se, Sn–Sn has closed from 4.20 to 3.55 Å. Those two sites are 3.37 Å apart. Of the host's atoms, these have drawn together: Se–Sn from 3.37 to 2.77 Å, Se–Sn from 3.37 to 2.78 Å, Se–Sn from 3.37 to 2.79 Å, Se–Sn from 3.37 to 2.80 Å (×2) and Se–Sn from 3.37 to 2.82 Å (×2), among others. Of the host's atoms, these have drawn apart: Se–Sn from 2.82 to 3.27 Å, Se–Sn from 2.82 to 3.31 Å, Se–Sn from 2.82 to 3.33 Å, Se–Sn from 2.82 to 3.35 Å and Se–Sn from 2.82 to 3.36 Å, among others. The sheet bends by 0.2 Å across the cell."}]}], "lowest_neutral_shapes_of_the_search": [{"method": "r²SCAN+rVV10, roughly, in the small cell", "above_the_lowest_eV": 0.0, "net_spin_μB": 0, "structure": "One Sn lies 0.74 Å from the sheet's middle plane, with 1 C at 2.21 Å, 2 Se at 2.64 and 2.69 Å and 1 Sn at 3.02 Å. One Sn lies 0.50 Å inwards and 0.96 Å sideways from a site of Sn, with 1 C at 2.27 Å and 2 Se at 2.72 and 2.77 Å. One C lies 1.52 Å inwards and 1.02 Å sideways from a site of Se, with 1 Se at 1.97 Å and 3 Sn at 2.21, 2.25 and 2.27 Å. From it, that site's other neighbours are 1 Sn at 3.95 Å. A site of Sn is empty, and around it Se–Se is 4.00, 4.13 and 4.25 Å, against 3.90 and 4.17 Å in the perfect sheet. Of the host's atoms, these have drawn together: Se–Sn from 3.36 to 2.85 Å. Of the host's atoms, these have drawn apart: Se–Sn from 2.81 to 3.30 Å. The sheet bends by 0.2 Å across the cell."}, {"method": "r²SCAN+rVV10, roughly, in the small cell", "above_the_lowest_eV": 0.13, "net_spin_μB": 0, "structure": "One Sn lies 1.02 Å from the sheet's middle plane, with 1 C at 2.28 Å and 2 Se at 2.72 and 2.82 Å. One Sn lies 0.40 Å inwards and 1.02 Å sideways from a site of Sn, with 1 C at 2.24 Å and 2 Se at 2.74 and 2.78 Å. One C lies 1.30 Å inwards and 1.03 Å sideways from a site of Se, with 1 Se at 1.99 Å and 3 Sn at 2.25 (×2) and 2.28 Å. From it, that site's other neighbours are 1 Sn at 4.22 Å. A site of Sn is empty, and around it Se–Se is 4.02, 4.16 and 4.24 Å, against 3.90 and 4.17 Å in the perfect sheet. Of the host's atoms, these have drawn together: Se–Sn from 3.36 to 2.87 Å."}, {"method": "r²SCAN+rVV10, roughly, in the small cell", "above_the_lowest_eV": 0.19, "net_spin_μB": 0, "structure": "One Sn lies 0.05 Å outwards and 1.13 Å sideways from a site of Sn, with 1 C at 2.32 Å and 2 Se at 2.76 and 2.99 Å. From it, that site's other neighbours are 1 Se at 4.21 Å. One C lies 0.53 Å inwards and 0.15 Å sideways from a site of Se, with 4 Sn at 2.15, 2.23 and 2.31 (×2) Å. Around a taken site of Se, Sn–Sn has closed from 4.23 to 3.39 Å and Sn–Sn has closed from 4.17 to 3.41 Å. Those two sites are 3.35 Å apart. Of the host's atoms, these have drawn together: Se–Sn from 3.36 to 2.64 Å, Se–Sn from 3.36 to 2.79 Å, Se–Sn from 3.36 to 2.91 Å and Se–Sn from 3.36 to 2.96 Å. Of the host's atoms, these have drawn apart: Se–Sn from 2.81 to 3.32 Å and Se–Sn from 2.81 to 3.96 Å. The sheet bends by 0.3 Å across the cell."}, {"method": "r²SCAN+rVV10, roughly, in the small cell", "above_the_lowest_eV": 0.24, "net_spin_μB": 0, "structure": "One Sn lies 1.08 Å sideways from a site of Sn, with 1 C at 2.31 Å and 2 Se at 2.74 and 2.86 Å. From it, that site's other neighbours are 1 Se at 3.93 Å. One C lies 0.40 Å inwards and 1.10 Å sideways from a site of Se, with 4 Sn at 2.14, 2.24, 2.27 and 2.31 Å. From it, that site's other neighbours are 1 Sn at 4.32 Å. Around a taken site of Se, Sn–Sn has closed from 4.23 to 3.66 Å. Those two sites are 3.35 Å apart. Of the host's atoms, these have drawn together: Se–Sn from 3.36 to 2.86 Å. The sheet bends by 0.3 Å across the cell."}], "run_times": ["r²SCAN+rVV10 single point in our DFT code (48 atoms): 23 s on 4 vCPUs (AMD EPYC).", "r²SCAN+rVV10 rough relaxations of the search, up to eight in turn, in our DFT code, 19 runs (48 atoms): 142 to 2,692 s each on 4 vCPUs (AMD EPYC, Intel Xeon).", "relaxations with a learned potential, and not DFT (48 atoms): 12 s on one shared H100.", "relaxations with the learned potential PET-MAD, and not DFT (48 atoms): 71 s on 16 vCPUs (Intel Xeon).", "r²SCAN+rVV10 single point in our DFT code, 7 runs (100 atoms): 43 to 156 s each on 16 vCPUs (AMD EPYC, Intel Xeon).", "r²SCAN+rVV10 relaxation in our DFT code, 17 runs (100 atoms): 110 to 669 s each on 16 vCPUs (AMD EPYC, AMD EPYC 9755, AMD EPYC 9R45, Intel Xeon, Intel Xeon 6975P-C).", "HSE06 single point in our DFT code (100 atoms): 12 s on one H200.", "HSE06 relaxation in our DFT code, 18 runs (100 atoms): 218 to 1,675 s each on 16 vCPUs (AMD EPYC, AMD EPYC 9755, Intel Xeon).", "HSE06 search for a lower electronic state in our DFT code, 7 runs (100 atoms): 35 to 42 s each on one H100.", "r²SCAN+rVV10 search for a lower electronic state in our DFT code, 7 runs (100 atoms): 173 to 831 s each on 16 vCPUs (AMD EPYC, Intel Xeon).", "screened hybrid single point in our DFT code (100 atoms): 36 s on one H200.", "screened hybrid single point with a search for a lower electronic state in our DFT code, 5 runs (100 atoms): 51 to 120 s each on one H100.", "rev-vdW-DF2 single point in our DFT code (100 atoms): 33 s on 16 vCPUs (AMD EPYC).", "rev-vdW-DF2 relaxation with a search for a lower electronic state in our DFT code, 5 runs (100 atoms): 173 to 248 s each on 16 vCPUs (AMD EPYC, Intel Xeon).", "r²SCAN+rVV10 spin–orbit single point in our DFT code (100 atoms): 15 s on one H200.", "r²SCAN+rVV10 spin–orbit single point with a search for a lower electronic state in our DFT code, 5 runs (100 atoms): 15 to 35 s each on one H100."]}